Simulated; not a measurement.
{"formula": "Cu2S", "space_group": "Imm2", "property": "Bader charges", "method": {"name": "r²SCAN, with Bader's analysis of the density", "program": "our DFT code", "known_error": "In our tests on over 100 crystals, our DFT code's and VASP's mean charges of an element differed by 0.01 e in the median, and by about 0.3 e at most, in perchlorates, where our DFT code's match a calculation with all the electrons."}, "notes": ["A Bader charge is not an oxidation state: in a salt it's usually smaller, and in an alloy it also counts how the atoms share the space.", "Our own script averages the atoms' charges, and gives any maximum of the density on a bond between two like atoms of a non-metal or metalloid to those atoms.", "Electrons between the atoms, as in an electride, count as an atom's unless the density has a maximum there.", "The remaining notes are on the crystal's structure and ground state.", "r²SCAN puts Cu's and Ag's filled d levels too high, so such a compound's gap is typically 0.6 to 1.1 eV too narrow, and can close."], "caution": "The crystal's structure or ground state is in some doubt; see the notes after the results.", "values": {"mean_charges_e": {"Cu": 0.44, "S": -0.88}, "mean_basin_volumes_Å3": {"Cu": 13.2, "S": 19.0}}, "structure": {"cell": {"a": 3.683, "b": 6.082, "c": 4.063}, "sites": [["Cu", "4d", 0, 0.2927, 0], ["S", "2a", 0, 0, 0.3259]], "relaxed_in": "r²SCAN", "starting_structure": "a calculated one from the Materials Project"}, "ground_state": {"method": "r²SCAN", "program": "our DFT code", "energy_above_hull_meV_per_atom": 66, "magnetic_order": "none"}, "notes_on_the_results": {"notes": ["The remaining notes are on the crystal's structure and ground state.", "Another structure of this formula, one from the Materials Project in space group P2_1/c, lies 47 meV per atom below the crystal.", "Another structure of this formula, one from the Materials Project in space group P4_32_12, lies 41 meV per atom below the crystal."]}, "run_times": {"this_property": ["Our DFT code, r²SCAN single point with Bader charges (3 atoms, 800 k-points): 14 s on 4 vCPUs (Intel Xeon)."]}}